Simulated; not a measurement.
{"formula": "BeGeN2", "space_group": "I-42d", "property": "relaxed structure and formation energy", "method": {"name": "r²SCAN", "program": "dft", "known_error": "On compounds other than oxides and halides in our tests, it missed measured formation enthalpies by 0.06 eV per atom and volumes by 1.6% on average. Its competing phases and elements may have used any of our builds. Put on one zero, their energies agreed within 0.13 meV per atom in nine of ten, but about one magnetic run in fifty ended in another state."}, "notes": ["A learned potential took the relaxation's first steps, and DFT finished it. No distortion of lower symmetry was looked for, except any that an order of spins or orbitals brings, so the crystal may be unstable against one.", "The hull is built from a list of measured and predicted phases of these elements, in the same method. Most of those were relaxed by a learned potential and then loosely by DFT, which in a few left the potential's cell as it was.", "The formation energy is relative to hcp Be, diamond Ge and N₂ molecules.", "The gap in r²SCAN is typically 20 to 30% too narrow, by our tests."], "structure": {"cell": {"a": 4.177, "c": 8.429}, "sites": [["Be", "4a", 0, 0, 0], ["Ge", "4b", 0, 0, 0.5], ["N", "8d", 0.2321, 0.25, 0.125]], "relaxed_in": "r²SCAN", "before_relaxation": {"source": "a calculated one from the Alexandria database", "space_group": "I-42d", "cell": {"a": 4.206, "c": 8.495}, "sites": [["Be", "4a", 0, 0, 0], ["Ge", "4b", 0, 0, 0.5], ["N", "8d", 0.23, 0.25, 0.125]]}}, "values": {"formation_energy_eV_per_atom": -0.761, "energy_above_hull_meV_per_atom": 0, "cohesive_energy_eV_per_atom": 5.07, "band_gap_eV": 3.79, "gap_is_direct": false, "least_direct_gap_eV": 3.85, "density_g_per_cm3": 4.95, "volume_Å3_per_atom": 9.19, "magnetic_order": "none", "dimensions_of_bonding": 3, "is_polar": false, "nearest_neighbours_Å": {"Be–N": 1.77, "Ge–N": 1.86}, "neighbours": {"Be": "4 N at 1.77 Å [BeN₄ tetrahedron]", "Ge": "4 N at 1.86 Å [GeN₄ tetrahedron]", "N": "2 Be at 1.77 Å and 2 Ge at 1.86 Å"}, "shortest_distances_of_other_pairs_Å": {"Be–Ge": 2.95, "Be–Be": 2.97, "Ge–Ge": 2.97}, "lowest_mixture_of_other_formulas": [{"formula": "Ge3N4", "space_group": "P6_3/m", "share_of_atoms": 0.583, "formation_energy_eV_per_atom": -0.164, "structure_is_from": "the Materials Project"}, {"formula": "Be3N2", "space_group": "Ia-3", "share_of_atoms": 0.417, "formation_energy_eV_per_atom": -1.219, "structure_is_from": "the Materials Project"}], "energy_above_that_mixture_meV_per_atom": -158}, "measured": ["Measured on BeGeN2 (Pmc21): band gap 4.9 eV (powder, diffuse reflectance)."], "notes_on_the_results": {"notes": ["Through its 4 N, Be shares corners with 4 Be (Be–N–Be 114°) and 8 Ge. Through its 4 N, Ge shares corners with 8 Be and 4 Ge (Ge–N–Ge 106°).", "Another structure of this formula, one from the Materials Project in space group Pna2_1, lies 3 meV per atom below the crystal, which counts as a tie, and has nearly the same volume.", "No moments survive from a start with parallel spins.", "The band gap is indirect, from Γ to the zone-boundary point k = (0, 0, 1). The least direct gap lies at Γ. Here k is in the reciprocal axes of the conventional cell."]}, "run_times": {"relaxation_and_ground_state": ["The learned potential PET-MAD, first guess at the structure, which DFT may not use (8 atoms): 9 s on 4 vCPUs (Intel Xeon).", "r²SCAN single point, 2 runs (8 atoms): 5 s (128 k-points, spin-polarised) and 6 s (600 k-points) on 4 vCPUs (AMD EPYC).", "r²SCAN relaxation (8 atoms, 128 k-points, 5 steps): 5 s on 4 vCPUs (AMD EPYC).", "r²SCAN single point with band energies, 2 runs (8 atoms, 128 k-points): 3 s (bands at 6 k-points) and 6 s (bands at 90 k-points) on 4 vCPUs (AMD EPYC).", "Together these used 2.3 vCPU-minutes."]}}